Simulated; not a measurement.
{"formula": "Tb3CuSnS7", "space_group": "P6_3", "property": "infrared spectrum", "method": {"name": "r²SCAN, from the harmonic vibrations at Γ and the Born charges", "program": "our DFT code", "known_error": "In our tests of r²SCAN on 200 measured infrared and Raman lines of 41 crystals, half of the frequencies were within 1.6% and nine in ten within 7%, soft ones worst, but no intensity was compared with a measurement; none of those tests used our PAW files with 4f in the core."}, "notes": ["By symmetry, the optical modes are 12E2, seen in Raman spectra alone; 11A + 11E1, seen in both Raman and infrared spectra; and 12B, seen in neither.", "Only a few kinds of bond are examined in naming a mode's motion, so it may also stretch others.", "The lines are at their harmonic, transverse frequencies. Stability away from Γ wasn't calculated. Intensities are areas, averaged over directions and for a mole of the formula as it's written. A relative one has the largest as 100, and is null where symmetry forbids the line. Brackets give the direction of the field that is absorbed. Only the main shares of the kinetic energy are given.", "The values leave out spin–orbit coupling.", "The remaining notes are on the crystal's structure and ground state.", "Tb is calculated as trivalent, with its 4f electrons held in the core, so their moment and levels are left out. Its PAW file is pslibrary's, regenerated with an added f projector that was set by agreement with VASP.", "r²SCAN puts Cu's and Ag's filled d levels too high, so such a compound's gap is typically 0.6 to 1.1 eV too narrow, and can close.", "The ground state's values with spin–orbit coupling are our DFT code's without it, plus the changes that VASP finds in r²SCAN, since our DFT code can't add it with our PAW files that hold 4f electrons in the core."], "caution": "Some of these results are doubtful; see the notes after them.", "values": {"infrared_active_lines": 22, "strongest_line_cm-1": 202, "its_intensity_km_per_mol": 991, "total_intensity_km_per_mol": 4598, "highest_polar_longitudinal_frequency_cm-1": 397, "lines": [{"frequency_cm-1": 36, "symmetry": "A (∥ c)", "relative_intensity": 0, "raman_active": true, "kinetic_energy": "Tb 87%"}, {"frequency_cm-1": 59, "symmetry": "B", "relative_intensity": null, "raman_active": false, "kinetic_energy": "Cu 96%"}, {"frequency_cm-1": 65, "symmetry": "E2", "relative_intensity": null, "raman_active": true, "kinetic_energy": "Tb 79%"}, {"frequency_cm-1": 73, "symmetry": "E1 (⊥ c)", "relative_intensity": 0, "raman_active": true, "kinetic_energy": "Tb 80%"}, {"frequency_cm-1": 73, "symmetry": "A (∥ c)", "relative_intensity": 2, "raman_active": true, "kinetic_energy": "Cu 88%"}, {"frequency_cm-1": 74, "symmetry": "B", "relative_intensity": null, "raman_active": false, "kinetic_energy": "Tb 94%"}, {"frequency_cm-1": 79, "symmetry": "E2", "relative_intensity": null, "raman_active": true, "kinetic_energy": "Tb 46%, Sn 42%"}, {"frequency_cm-1": 84, "symmetry": "B", "relative_intensity": null, "raman_active": false, "kinetic_energy": "Tb 56%, Sn 30%"}, {"frequency_cm-1": 87, "symmetry": "E1 (⊥ c)", "relative_intensity": 3, "raman_active": true, "kinetic_energy": "Sn 50%, Tb 33%"}, {"frequency_cm-1": 92, "symmetry": "E2", "relative_intensity": null, "raman_active": true, "kinetic_energy": "Tb 86%"}, {"frequency_cm-1": 97, "symmetry": "E2", "relative_intensity": null, "raman_active": true, "kinetic_energy": "Tb 47%, Sn 27%, S 19%"}, {"frequency_cm-1": 101, "symmetry": "E1 (⊥ c)", "relative_intensity": 5, "raman_active": true, "kinetic_energy": "Tb 66%, Cu 19%"}, {"frequency_cm-1": 112, "symmetry": "E2", "relative_intensity": null, "raman_active": true, "kinetic_energy": "Cu 52%, S 30%"}, {"frequency_cm-1": 118, "symmetry": "E1 (⊥ c)", "relative_intensity": 24, "raman_active": true, "kinetic_energy": "Tb 41%, Cu 35%, S 24%"}, {"frequency_cm-1": 118, "symmetry": "A (∥ c)", "relative_intensity": 4, "raman_active": true, "kinetic_energy": "Sn 49%, S 26%, Tb 25%"}, {"frequency_cm-1": 123, "symmetry": "B", "relative_intensity": null, "raman_active": false, "kinetic_energy": "Tb 90%"}, {"frequency_cm-1": 146, "symmetry": "A (∥ c)", "relative_intensity": 7, "raman_active": true, "kinetic_energy": "Tb 93%"}, {"frequency_cm-1": 147, "symmetry": "B", "relative_intensity": null, "raman_active": false, "kinetic_energy": "Tb 44%, Sn 37%, S 18%"}, {"frequency_cm-1": 174, "symmetry": "B", "relative_intensity": null, "raman_active": false, "kinetic_energy": "S 94%"}, {"frequency_cm-1": 182, "symmetry": "A (∥ c)", "relative_intensity": 0, "raman_active": true, "kinetic_energy": "S 93%"}, {"frequency_cm-1": 185, "symmetry": "E2", "relative_intensity": null, "raman_active": true, "kinetic_energy": "S 85%"}, {"frequency_cm-1": 192, "symmetry": "E1 (⊥ c)", "relative_intensity": 9, "raman_active": true, "kinetic_energy": "S 89%"}, {"frequency_cm-1": 195, "symmetry": "A (∥ c)", "relative_intensity": 92, "raman_active": true, "kinetic_energy": "S 76%, Tb 17%"}, {"frequency_cm-1": 202, "symmetry": "E1 (⊥ c)", "relative_intensity": 100, "raman_active": true, "kinetic_energy": "S 89%"}, {"frequency_cm-1": 208, "symmetry": "A (∥ c)", "relative_intensity": 7, "raman_active": true, "kinetic_energy": "S 87%"}, {"frequency_cm-1": 211, "symmetry": "E2", "relative_intensity": null, "raman_active": true, "kinetic_energy": "S 96%"}, {"frequency_cm-1": 214, "symmetry": "E1 (⊥ c)", "relative_intensity": 68, "raman_active": true, "kinetic_energy": "S 91%"}, {"frequency_cm-1": 216, "symmetry": "B", "relative_intensity": null, "raman_active": false, "kinetic_energy": "S 92%"}, {"frequency_cm-1": 226, "symmetry": "E1 (⊥ c)", "relative_intensity": 64, "raman_active": true, "kinetic_energy": "S 91%"}, {"frequency_cm-1": 226, "symmetry": "E2", "relative_intensity": null, "raman_active": true, "kinetic_energy": "S 90%"}, {"frequency_cm-1": 233, "symmetry": "E2", "relative_intensity": null, "raman_active": true, "kinetic_energy": "S 95%"}, {"frequency_cm-1": 244, "symmetry": "A (∥ c)", "relative_intensity": 4, "raman_active": true, "kinetic_energy": "S 91%"}, {"frequency_cm-1": 245, "symmetry": "B", "relative_intensity": null, "raman_active": false, "kinetic_energy": "S 97%"}, {"frequency_cm-1": 266, "symmetry": "B", "relative_intensity": null, "raman_active": false, "kinetic_energy": "S 96%"}, {"frequency_cm-1": 270, "symmetry": "E2", "relative_intensity": null, "raman_active": true, "kinetic_energy": "S 93%"}, {"frequency_cm-1": 283, "symmetry": "E1 (⊥ c)", "relative_intensity": 20, "raman_active": true, "kinetic_energy": "S 97%"}, {"frequency_cm-1": 315, "symmetry": "B", "relative_intensity": null, "raman_active": false, "kinetic_energy": "S 99%", "motion": "stretches Cu–S"}, {"frequency_cm-1": 323, "symmetry": "A (∥ c)", "relative_intensity": 7, "raman_active": true, "kinetic_energy": "S 99%", "motion": "stretches Cu–S"}, {"frequency_cm-1": 328, "symmetry": "E2", "relative_intensity": null, "raman_active": true, "kinetic_energy": "S 74%, Cu 24%", "motion": "stretches Cu–S"}, {"frequency_cm-1": 330, "symmetry": "E1 (⊥ c)", "relative_intensity": 4, "raman_active": true, "kinetic_energy": "S 73%, Cu 25%", "motion": "stretches Cu–S"}, {"frequency_cm-1": 348, "symmetry": "A (∥ c)", "relative_intensity": 3, "raman_active": true, "kinetic_energy": "S 100%"}, {"frequency_cm-1": 354, "symmetry": "B", "relative_intensity": null, "raman_active": false, "kinetic_energy": "S 100%"}, {"frequency_cm-1": 361, "symmetry": "E1 (⊥ c)", "relative_intensity": 25, "raman_active": true, "kinetic_energy": "S 85%"}, {"frequency_cm-1": 367, "symmetry": "E2", "relative_intensity": null, "raman_active": true, "kinetic_energy": "S 82%, Sn 16%"}, {"frequency_cm-1": 386, "symmetry": "B", "relative_intensity": null, "raman_active": false, "kinetic_energy": "S 81%, Sn 19%"}, {"frequency_cm-1": 388, "symmetry": "A (∥ c)", "relative_intensity": 17, "raman_active": true, "kinetic_energy": "S 82%, Sn 18%"}]}, "structure": {"cell": {"a": 9.756, "c": 6.251}, "sites": [["Tb", "6c", 0.1522, 0.3601, 0], ["Cu", "2a", 0, 0, 0.1122], ["Sn", "2b", "1/3", "2/3", 0.4342], ["S", "2b", "1/3", "2/3", 0.815], ["S", "6c", 0.0829, 0.5615, 0.2555], ["S", "6c", 0.1152, 0.2604, 0.5802]], "relaxed_in": "r²SCAN", "starting_structure": "a calculated one from the Materials Project"}, "ground_state": {"method": "r²SCAN", "program": "our DFT code", "energy_above_hull_meV_per_atom": 1, "magnetic_order_without_4f_moments": "none"}, "notes_on_the_results": {"notes": ["The second strongest line, at 195 cm⁻¹, is 92% as strong as the strongest, so a small error could make them change places.", "The Born charges, as means over directions and each element's atoms, are 4.06 for Tb, 0.23 for Cu, 3.39 for Sn and −2.26 for S. A line's dipole needn't follow from the mean Born charges, since their principal values run from 3.43 to 4.92 for Tb and from −2.92 to −1.58 for S."]}, "run_times": {"this_property": ["Our DFT code, r²SCAN DFPT Γ-point phonons, permittivity and Born charges with their ground state (24 atoms, 45 k-points, 288-point k-mesh for the field's response in a reduced basis): 32 min on 16 vCPUs (AMD EPYC)."]}}